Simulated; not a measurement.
{"formula": "Na4CeY3S8", "space_group": "R-3m", "property": "orbital make-up of the electronic states", "method": {"name": "r²SCAN, with Löwdin's projections of the states", "program": "our DFT code", "known_error": "In our tests on 61 crystals, our DFT code and VASP agreed within 0.05 eV on a centre and 1 point on a share nine times in ten, but another choice of orbitals often changes a share by 10 to 60% of itself, and typically moves a centre by 0.1 eV, or by 0.3 for an early metal's d and 0.7 for a metal's p."}, "notes": ["Our DFT code projects the states on free atoms' orbitals, made orthogonal by Löwdin's method, and our own script averages over energy, so counts and shares are approximate.", "A shell's centre is the mean energy of the middle 80% of its filled states, over all its element's atoms, and its marks are the means around their 10% and 90% points. Its count includes its share of the bonds, so a formally empty shell has one too.", "The shares of the highest filled and the lowest empty state are means over any states that are degenerate with them. Those within 0.3 eV can differ, since a flatter band nearby can outweigh that state.", "The rest of the states lies in shells that aren't named, such as most elements' outer s, or in no orbital, as between the atoms. Most metals' empty p shells aren't projected on, so their neighbours' counts and shares take in part of that weight.", "The d shells of Ce and Y are wide enough to take in part of the neighbours' states, so their weight in the filled states can be too high.", "These states are calculated without spin–orbit coupling, which would split Ce 4f.", "The remaining notes are on the crystal's structure and ground state.", "r²SCAN leaves the 4f electron of trivalent Ce at the Fermi level, which can make an insulator a metal. A partly filled 4f shell has several states in r²SCAN, and a calculation can end in one that is up to 0.1 eV per atom above the lowest.", "Beside the open 4f shell of trivalent Ce, Eu or Yb, the gap in r²SCAN usually opens at the 4f levels, and was 4 to 8 times too narrow in our tests on five oxides.", "r²SCAN can choose the wrong magnetic order, or give one to a crystal that really has none."], "caution": "The crystal's structure or ground state is in some doubt; see the notes after the results.", "structure": {"cell": {"a": 8.051, "c": 19.861}, "sites": [["Na", "3a", 0, 0, 0], ["Na", "9e", 0.5, 0, 0], ["Ce", "3b", 0, 0, 0.5], ["Y", "9d", 0.5, 0, 0.5], ["S", "6c", 0, 0, 0.2425], ["S", "18h", 0.1624, 0.8376, 0.0898]], "relaxed_in": "r²SCAN", "starting_structure": "a calculated one from the Alexandria database"}, "values": {"filled_shells": {"Ce 5d": {"electrons_per_atom": 1.8, "centre_eV": null, "lower_mark_eV": null, "upper_mark_eV": -3.0}, "Ce 4f": {"electrons_per_atom": 1.2, "centre_eV": -0.32, "lower_mark_eV": -2.7, "upper_mark_eV": 0.0}, "Y 4d": {"electrons_per_atom": 1.7, "centre_eV": null, "lower_mark_eV": null, "upper_mark_eV": -3.0}, "S 3p": {"electrons_per_atom": 4.9, "centre_eV": -3.43, "lower_mark_eV": -4.5, "upper_mark_eV": -2.5}}, "shares_within_0.3_eV_of_the_valence_band_top_percent": {"Ce 4f": 98, "Y 4d": 1}, "shares_within_0.3_eV_of_the_conduction_band_bottom_percent": {"Y 4d": 38, "Ce 4f": 38, "Ce 5d": 12, "S 3p": 6, "the rest": 7}, "shares_of_the_highest_filled_state_percent": {"Ce 4f": 100}, "shares_of_the_lowest_empty_state_percent": {"Y 4d": 62, "Ce 5d": 19, "S 3p": 8, "the rest": 11}, "other_spins_edge_below_the_valence_band_top_eV": 2.05, "other_spins_edge_above_the_conduction_band_bottom_eV": 0.04, "top_and_bottom_have_opposite_spins": false}, "ground_state": {"method": "r²SCAN", "program": "our DFT code", "energy_above_hull_meV_per_atom": 6, "magnetic_order": "ferromagnetic", "kind_of_order_is_decided_in_this_method": false}, "notes_on_the_results": {"notes": ["Part of Ce 5d lies far down, among the s bands, which pull its lower mark down to −13.2 eV, and can pull its centre too, which comes out at −4.90 eV, so neither is given as a value.", "Part of Y 4d lies far down, among the s bands, which pull its lower mark down to −13.0 eV, and can pull its centre too, which comes out at −4.72 eV, so neither is given as a value.", "Energies are from the valence-band top, and states are counted down to −12 eV, or −17 for Ce 5d, Y 4d and S 3p. A shell may have gaps between its marks, so its centre is a mean and needn't be a level. Weight in a distant band can pull a mark far out, and the centre too.", "The remaining notes are on the crystal's structure and ground state.", "The magnetic order is undecided, since the lowest states are too close to rank with confidence. The spins lie 8.1 Å or more apart and hardly couple, so they would be paramagnetic at all but the lowest temperatures."]}, "run_times": {"this_property": ["Our DFT code, r²SCAN single point with density of states (16 atoms, 5×5×5 k-mesh, 9×9×9 k-mesh for the density of states, spin-polarised): 50 s on 16 vCPUs (Intel Xeon)."]}}